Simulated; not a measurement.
{"formula": "Ag3SF6", "space_group": "Cmc2_1", "property": "electric field gradients and quadrupole couplings", "method": {"name": "r²SCAN+rVV10", "program": "dft", "known_error": "In our tests on 74 crystals, 83 quadrupole couplings of various elements lay typically 10% from the measured ones, and within 25% four times in five, though small ones can be far off."}, "notes": ["The gradients are for atoms at rest. Vzz is the tensor's principal value of largest size. A coupling is the size of eQVzz/h, for the isotope's tabulated quadrupole moment Q (Stone, IAEA, INDC(NDS)-0833, 2021). A site's number counts its element's sites in the structure's order.", "The remaining notes are on the crystal's structure and ground state.", "r²SCAN+rVV10 puts Cu's and Ag's filled d levels too high, so such a compound's gap is typically 1 to 2 eV too narrow, and can close."], "structure": {"cell": {"a": 8.287, "b": 16.751, "c": 4.164}, "sites": [["Ag", "4a", 0, 0.0611, 0], ["Ag", "8b", 0.2245, 0.0601, 0.4992], ["S", "4a", 0, 0.3066, 0.6882], ["F", "4a", 0, 0.2176, 0.5127], ["F", "4a", 0, 0.4003, 0.9349], ["F", "8b", 0.1384, 0.2782, 0.9155], ["F", "8b", 0.2466, 0.3752, 0.488]], "relaxed_in": "r²SCAN+rVV10", "starting_structure": "a calculated one from the Alexandria database"}, "values": {"sites": {"Ag1": {"Vzz_1e21_V_per_m2": -3.1, "asymmetry": 0.18}, "Ag2": {"Vzz_1e21_V_per_m2": 8.78, "asymmetry": 0.23}, "S": {"Vzz_1e21_V_per_m2": -18.3, "asymmetry": 0.13, "Vzz_axis": "at 49° to its shortest bond (to F)", "isotope": "33S", "quadrupole_coupling_size_MHz": 30.7, "highest_NQR_line_MHz": 15.4}, "F1": {"Vzz_1e21_V_per_m2": 20.8, "asymmetry": 0.12}, "F2": {"Vzz_1e21_V_per_m2": 14.3, "asymmetry": 0.58}, "F3": {"Vzz_1e21_V_per_m2": 26.1, "asymmetry": 0.09}, "F4": {"Vzz_1e21_V_per_m2": -6.08, "asymmetry": 0.5}}}, "ground_state": {"method": "r²SCAN+rVV10", "program": "dft", "energy_above_hull_meV_per_atom": 135, "magnetic_order": "none"}, "notes_on_the_results": {"notes": ["Among the atoms of S, Vzz lies along 2 different directions.", "By Löwdin's projections, S's p orbital along the axis of Vzz holds 1.02 electrons, and the two across it 0.69 each on average. These counts move charge from anions to cations, so they compare only between sites with like neighbours, and to about 0.03 electron. In our tests such counts followed large changes of a gradient, but not always those of about 10%.", "At Ag1, Ag2, F1, F2, F3 and F4, a coarser mesh of k-points may change the gradient by up to a quarter, or by 0.04 × 10²¹ V/m² where it is small."]}, "run_times": {"this_property": ["r²SCAN+rVV10 single point with electric field gradients, 2 runs (20 atoms): 27 s (288 k-points) and 43 s (648 k-points) on 16 vCPUs (AMD EPYC).", "r²SCAN+rVV10 single point (20 atoms, 288 k-points): 31 s on 16 vCPUs (AMD EPYC).", "Together these used 27 vCPU-minutes."]}}